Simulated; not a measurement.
{"formula": "SnF4", "space_group": "I4/mmm", "property": "relaxed structure and ground state", "method": {"name": "r²SCAN+rVV10", "program": "dft", "spin_orbit_shift_from": {"band gap": "r²SCAN+rVV10+SOC", "formation energy": "r²SCAN+rVV10+SOC"}, "in_general": "The crystal is relaxed with density functional theory in a plane-wave PAW code, using r²SCAN+rVV10, with spin. That is r²SCAN, a meta-GGA functional, with the nonlocal rVV10 term for dispersion forces. DFT starts from a learned potential's guess (PET-MAD or PET-OMat) where that lies near the starting structure, and from the starting structure too where the guess goes far. A few collinear magnetic orders are tried wherever a moment survives, and the relaxation keeps the starting symmetry unless such an order lowers it. All this is at 0 K, for perfectly ordered crystals, without zero-point energy, spin–orbit coupling or a Hubbard U."}, "values": {"volume_Å3_per_atom": 12.66, "density_g_per_cm3": 5.11, "formation_energy_eV_per_atom": -2.674, "cohesive_energy_eV_per_atom": 4.08, "band_gap_eV": 4.2, "least_direct_gap_eV": 4.4, "formation_energy_with_spin_orbit_eV_per_atom": -2.668, "band_gap_with_spin_orbit_eV": 4.2, "magnetic_order": "none"}, "structure": {"cell": {"a": 4.062, "c": 7.67}, "sites": [["Sn", "2a", 0, 0, 0], ["F", "4c", 0, 0.5, 0], ["F", "4e", 0, 0, 0.2462]], "relaxed_in": "r²SCAN+rVV10", "starting_structure": "a measured one from the Crystallography Open Database", "before_relaxation": {"space_group": "I4/mmm", "cell": {"a": 4.05, "c": 7.93}, "sites": [["Sn", "2a", 0, 0, 0], ["F", "4c", 0, 0.5, 0], ["F", "4e", 0, 0, 0.237]]}}, "measured": ["Measured at an unlisted temperature: a = 4.050 Å and c = 7.930 Å (Naturwissenschaften 49, 254, 1962; COD 1528582). The relaxed volume is 2.7% smaller. In the measured cell, the relaxed fractional coordinates put every atom within 0.08 Å of its measured place."], "notes_on_the_results": {"notes": ["Relaxed SnF₄: space group I4/mmm, 5 atoms in the primitive cell, 12.66 Å³ per atom, 5.11 g/cm³", "Neighbours: Sn has 6 F (2 at 1.89 and 4 at 2.03 Å) [SnF₆ octahedron]. F1 has 2 Sn at 2.03 Å (180° apart). F2 has 1 Sn at 1.89 Å.", "The strongest bonds, judged by their lengths, form layers, and the shortest contact between those is F–F at 2.81 Å.", "Formation energy: −2.674 eV per atom, from grey Sn (space group Fd-3m) and F₂ molecules.", "Magnetism: no moments survive from a start with parallel spins.", "Band gap (r²SCAN+rVV10): 4.20 eV, indirect, from the zone-boundary point k = (0.5, 0.5, 0) to Γ. The least direct gap is 4.40 eV, at Γ. Here k is in the reciprocal axes of the conventional cell.", "Band gap in r²SCAN+rVV10, with spin–orbit coupling: 4.20 eV, against 4.20 eV without it. With it the least direct gap is 4.38 eV.", "In r²SCAN+rVV10 the coupling raises the formation energy by 0.006 eV per atom, to −2.668."]}, "run_times": {"this_calculation": ["r²SCAN+rVV10 single point, 2 runs (5 atoms): 3 s (5×5×5 k-mesh) and 6 s (128 k-points, spin-polarised) on 4 vCPUs.", "r²SCAN+rVV10 relaxation, 2 runs (5 atoms): 5 s (600 k-points, 2 steps) and 7 s (128 k-points, 7 steps) on 4 vCPUs (AMD EPYC).", "r²SCAN+rVV10 single point with band energies, 2 runs (5 atoms, 128 k-points): 4 s (bands at 7 k-points) and 5 s (bands at 90 k-points) on 4 vCPUs (AMD EPYC).", "r²SCAN+rVV10+SOC single point with band energies (5 atoms, 5×5×5 k-mesh, bands at 10 k-points): 5 s on 4 vCPUs (AMD EPYC).", "Together these used 2.3 vCPU-minutes."]}}